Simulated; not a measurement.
{"formula": "SrAu4Zn", "space_group": "C2/m", "property": "electric field gradients and quadrupole couplings", "method": {"name": "r²SCAN", "program": "dft", "known_error": "These runs use's own PAW data, which differ from the ground state's."}, "notes": ["The gradients are for atoms at rest. Vzz is the tensor's principal value of largest size. A coupling is the size of eQVzz/h, for the isotope's tabulated quadrupole moment Q (Stone, IAEA, INDC(NDS)-0833, 2021). A site's number counts its element's sites in the structure's order.", "Spin–orbit coupling is left out, which can move the gradients at and beside Au. In our tests it moved some heavy elements' by next to nothing, and Bi's in Bi₂Se₃ by over half."], "caution": "Some of these results are doubtful; see the notes after them.", "values": {"sites": {"Sr": {"Vzz_1e21_V_per_m2": -2.72, "asymmetry": 0.56, "isotope": "87Sr", "quadrupole_coupling_size_MHz": 20.1, "highest_NQR_line_MHz": 3.26}, "Au1": {"Vzz_1e21_V_per_m2": 17.5, "asymmetry": 0.41, "Vzz_axis": "at 50° to its shortest bond (to Zn)", "isotope": "197Au", "quadrupole_coupling_size_MHz": 231, "highest_NQR_line_MHz": 119}, "Au2": {"Vzz_1e21_V_per_m2": -11.9, "asymmetry": 0.93, "Vzz_axis": "along b", "isotope": "197Au", "quadrupole_coupling_size_MHz": 157, "highest_NQR_line_MHz": 89.3}, "Au3": {"Vzz_1e21_V_per_m2": 19.8, "asymmetry": 0.62, "Vzz_axis": "at 60° to its shortest bond (to Zn)", "isotope": "197Au", "quadrupole_coupling_size_MHz": 261, "highest_NQR_line_MHz": 139}, "Zn": {"Vzz_1e21_V_per_m2": -2.45, "asymmetry": 0.76, "isotope": "67Zn", "quadrupole_coupling_size_MHz": 7.23, "highest_NQR_line_MHz": 1.99}}}, "structure": {"cell": {"a": 10.39, "b": 7.192, "c": 7.179, "beta": 108.8}, "sites": [["Sr", "4i", 0.1751, 0, 0.7836], ["Au", "4g", 0, 0.3028, 0], ["Au", "4i", 0.1548, 0, 0.2129], ["Au", "8j", 0.1148, 0.2957, 0.4371], ["Zn", "4i", 0.4049, 0, 0.2473]], "relaxed_in": "r²SCAN", "starting_structure": "a calculated one from the Alexandria database"}, "ground_state": {"method": "r²SCAN", "program": "dft", "energy_above_hull_meV_per_atom": 52, "magnetic_order": "none"}, "notes_on_the_results": {"notes": ["By Löwdin's projections in the DFT code, Au1's d orbitals hold 9.76 electrons, and dxy + dx²−y² − (dxz + dyz)/2 − dz² is 0.00, with z along the axis of Vzz; Au2's d orbitals hold 9.75 electrons, and dxy + dx²−y² − (dxz + dyz)/2 − dz² is 0.00, with z along the axis of Vzz; Au3's d orbitals hold 9.76 electrons, and dxy + dx²−y² − (dxz + dyz)/2 − dz² is −0.01, with z along the axis of Vzz. These counts move charge from anions to cations, so they compare only between sites with like neighbours, and to about 0.03 electron. A positive imbalance makes Vzz more positive, but uneven p orbitals, which aren't counted, often outweigh it.", "The gradient at Au1, Au2 and Au3 is less sure than the known error says. Those of linear gold(I) were 11 to 38% too small, and those of square-planar gold(III) up to 1.9 mm/s off, most of all where the measured one is near zero.", "At Sr and Zn, a coarser mesh of k-points may change the gradient by up to a quarter, or by 0.04 × 10²¹ V/m² where it is small.", "Where the asymmetry is near 1, Vzz's sign and axis say little."]}, "run_times": {"this_property": ["r²SCAN single point with electric field gradients (12 atoms, 800 k-points): 64 s on 16 vCPUs (Intel Xeon).", "r²SCAN single point with electric field gradients on a coarser k-mesh as a check (12 atoms, 384 k-points): 51 s on 4 vCPUs (Intel Xeon).", "r²SCAN single point (12 atoms, 384 k-points): 31 s on 16 vCPUs (Intel Xeon).", "Together these used 29 vCPU-minutes."]}}